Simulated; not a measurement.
{"property": "XPS core-level shifts at a defect", "host": "monoclinic HfO₂", "formula": "HfO2", "space_group": "P2_1/c", "defect": "Mg on a site of Hf next to Sn on a site of Hf", "symbol": "Mg_Hf–Sn_Hf(0)", "charge": 0, "series": ["Core-level shifts of Mg in monoclinic HfO₂", "Core-level shifts of Sn in monoclinic HfO₂", "Core-level shifts of the host's atoms around a guest on a site of Hf next to Sn on a site of Hf in monoclinic HfO₂"], "method": "Every value is calculated by DFT, and not measured, in the plane-wave PAW program VASP 6.6.1. The cell has 144 sites, on a lattice from r²SCAN in our DFT code, with one mean-value k-point, a cutoff of 410 eV and the PAW files Hf_sv_GW, Mg_GW, O and Sn_d. The start is the lowest state of this charge in an earlier search of many sites, shapes and spins, in r²SCAN and HSE06. Its relaxation is in the meta-GGA r²SCAN, as a closed shell. That state's bonds, charges and core levels are used to choose at most three atoms, within 5.5 Å of the defect. On that structure, r²SCAN, the screened hybrid HSE06 and the GGA PBEsol give each one's binding energy as the difference of two total energies (ΔSCF), without and with a whole core hole. Its electron leaves the cell, the valence electrons relax, and the atoms and the other core electrons are held. The hole has no spin, and there is no spin–orbit coupling. Such an energy holds a constant of the PAW file, so only its shift is given, from a reference in the same supercell. Our own code aligns each cell with the perfect one by its far atoms' core levels, and takes out the potential of a charged defect's images, as Kumagai and Oba's point charges (Phys. Rev. B 89, 195205) in the crystal's calculated static permittivity. Bader charges are from critic2, with the smooth valence density summed in the whole density's basins, so they can differ from all-electron ones. The warm-ups start from neutral atoms' density, which in a charged cell draws a harmless warning from VASP's mixer (BRMIX).", "definitions": "A positive shift is to a higher binding energy. It's that between two peaks of one sample, with one Fermi level, in the limit of few defects. A defect that moves the Fermi level also moves all the peaks together, which isn't counted. A charged defect's own potential is counted, with no screening by free carriers or by a nearby defect of the other sign. The initial-state part is from the Kohn–Sham core level in the ground state, and the screening part is the rest, which is negative where the electrons screen the hole better than at the reference. The final state is the one that an SCF with a closed shell reached, and there are no satellites, widths or intensities. Few atoms lie beside a dilute defect, so a shift doesn't show that its peak could be seen. A small v is a vacancy.", "lab_check": "This method missed its lab check, whose mark was a mean miss of 25%. On 36 shifts of a host's atom with one or two known bonds changed, r²SCAN's mean miss was 0.63 eV, or 56% of the measured shifts' mean size (59% in HSE06 and 52% in PBEsol). Of the 34 that were measured at 0.3 eV or more, it gave 33 the right sign and 1 almost no shift, but it gave the smaller shift of Si–H in silicon the wrong sign. All are lines of O, C, Si, Ge or As, so no metal's line was checked, and none was measured at a lone defect in a bulk crystal. They are of the same bond at a surface, at an interface or in a film, where its strain, screening and charge differ. Our shift was too large in 13 of the 14 where our defect was charged (mostly O–H), and too small in 15 of the 22 where it was neutral. On 6 shifts between two forms of a guest, mostly in heavily doped or implanted samples, r²SCAN's mean miss was 2.55 eV (89%), with every sign right. Most of that miss is from two shifts in SiO₂ between forms of opposite charge, which it made about 2.5 times too large.", "known_error": "In our tests in r²SCAN, a cell about twice as large moved 35 shifts at 16 charged defects by a mean 0.02 eV (1.5% of their mean size) and at most 0.08, and 12 shifts at 6 neutral ones by a mean 0.04 eV (6%) and at most 0.15, at a deep defect in silicon. A cutoff of 600 eV with harder PAW files for the light elements moved 20 shifts by a mean 0.01 eV (0.7%). Like atoms' core levels in the perfect cells differ by up to 0.04 eV, and mostly by under 0.01, so a shift of under 0.1 eV means little. Searching 61 defects again, with three times the random moves, found a lower state at 7 of their 183 stable charges (4%).", "notes": ["In our test on one pair of gas molecules, the frozen core of this PAW file for Mg made the Mg 2p shift 13% larger than all-electron ΔSCF's in PySCF."], "lines": [{"line": "Mg 2p", "atom": "Mg1", "which": "the defect's own Mg", "neighbours_in_r²SCAN": "7 O at 2.03 to 2.31 Å", "Bader_charge_in_r²SCAN_e": 1.71, "against": "the line of Mg_Hf(-2) in the same crystal", "shift_eV": {"r²SCAN": 0.59, "HSE06": 0.63, "PBEsol": 0.56}, "agreement_between_methods": "The three methods agree on the sign. They span 0.07 eV, or 12% of their mean size.", "parts_in_r²SCAN_eV": {"initial_state": 0.58, "screening": 0.01}, "alignment_and_images_included_in_r²SCAN_eV": 0.41, "reference_sites_in_r²SCAN": [{"neighbours": "7 O at 2.01 to 2.49 Å", "Bader_charge_e": 1.71}]}, {"line": "Sn 3d", "atom": "Sn2", "which": "the defect's own Sn", "neighbours_in_r²SCAN": "6 O at 2.02 to 2.22 Å", "Bader_charge_in_r²SCAN_e": 2.51, "against": "the line of Sn_Hf(0) in the same crystal", "shift_eV": {"r²SCAN": 0.24, "HSE06": 0.25, "PBEsol": 0.25}, "agreement_between_methods": "The three methods agree on the sign. They span 0.01 eV, or 4% of their mean size.", "parts_in_r²SCAN_eV": {"initial_state": 0.24, "screening": 0.0}, "alignment_and_images_included_in_r²SCAN_eV": -0.09, "reference_sites_in_r²SCAN": [{"neighbours": "7 O at 2.04 to 2.39 Å", "Bader_charge_e": 2.56}]}, {"line": "O 1s", "atom": "O9", "which": "the O whose bonds the defect changes most, or one of several such, which is on or near a site of its own, 2.1 Å from the nearest part of the defect", "neighbours_in_r²SCAN": "1 O at 1.49 Å, 1 Mg at 2.06 Å and 1 Hf at 2.20 Å", "Bader_charge_in_r²SCAN_e": -0.74, "against": "the line of O on the same kind of site in the perfect crystal", "note": "With the hole the lowest empty level lies only 0.18 eV in PBEsol above the highest filled one, at this k-point. So some charge may have fallen towards that hole, or another final state may lie close by, and this shift is less sure.", "shift_eV": {"r²SCAN": 2.11, "HSE06": 2.25, "PBEsol": 1.95}, "shift_from_the_mean_line_of_all_its_sites_eV": {"r²SCAN": 1.87, "HSE06": 1.99, "PBEsol": 1.71}, "agreement_between_methods": "The three methods agree on the sign. They span 0.30 eV, or 14% of their mean size.", "parts_in_r²SCAN_eV": {"initial_state": 1.96, "screening": 0.15}, "alignment_and_images_included_in_r²SCAN_eV": -0.06, "reference_sites_in_r²SCAN": [{"share": 0.5, "neighbours": "4 Hf at 2.14 to 2.25 Å", "Bader_charge_e": -1.35, "shift_from_the_mean_eV": 0.24}, {"is_this_atom's": true, "share": 0.5, "neighbours": "3 Hf at 2.04 to 2.14 Å", "Bader_charge_e": -1.29, "shift_from_the_mean_eV": -0.24}]}], "structure_in_r²SCAN": {"shape": "One Mg lies on a 7-fold site of Hf, with 7 O at 2.03 to 2.31 Å. One Sn lies on a 7-fold site of Hf, with 6 O at 2.02 to 2.22 Å. Those two atoms are 3.65 Å apart. Of the host's other atoms, these have drawn together: O–O from 2.79 to 1.49 Å.", "largest_force_eV_per_Å": 0.02, "triplet_above_the_closed_shell_at_this_structure_and_k_point_eV": 3.18, "nearest_and_most_shifted_atoms": {"columns": "atom, x, y and z (Å from the defect's middle), Bader charge (e), and initial-state shift (eV; Hf 4f, Mg 2p, O 1s and Sn 3d) from its own site in the perfect crystal, or for one of the defect's own atoms from its reference", "rows": ["Mg1 -0.211 -1.215 1.343 +1.71 +0.58", "Sn2 0.212 1.215 -1.343 +2.51 +0.24", "O3 1.931 2.136 -0.816 -1.29 +0.54", "O4 -0.851 -2.510 -0.088 -1.38 -0.45", "O5 -0.397 2.634 -2.681 -1.33 +0.37", "O6 1.412 -0.338 -1.911 -1.30 +0.24", "O7 1.579 -2.140 1.697 -1.32 -0.49", "O8 -1.161 0.101 -0.303 -1.34 +0.03", "O9 0.950 0.475 1.513 -0.74 +1.96", "O10 -1.273 -2.575 2.582 -1.37 -0.31", "O11 -0.772 2.722 -0.057 -1.34 +0.08", "O12 -0.878 0.116 -2.939 -1.34 +0.00", "O13 -1.721 0.128 2.409 -1.37 -0.40", "O14 0.877 0.015 2.932 -0.77 +2.35", "Hf15 -2.367 -3.571 0.933 +2.65 -0.14", "Hf16 2.369 -1.479 3.481 +2.63 +0.06"]}, "references": {"Mg_Hf(-2)": "One Mg lies on a 7-fold site of Hf, with 7 O at 2.01 to 2.49 Å.", "Sn_Hf(0)": "One Sn lies on a 7-fold site of Hf, with 7 O at 2.04 to 2.39 Å."}, "primitive_cell_Å": ["5.1136 0.0000 -0.0068", "0.0000 5.1816 0.0000", "-0.8647 0.0000 5.2237"], "supercell_matrix": [[-1, 2, -1], [1, 2, 1], [2, -1, -1]], "nearest_image_Å": 12.4}, "run_times": ["r²SCAN relaxation in VASP, with core levels and a triplet's single point, 3 runs (144 atoms): 708 to 1,051 s each on 16 vCPUs (AMD EPYC).", "r²SCAN relaxation of the perfect cell in VASP, with core levels and Bader charges (144 atoms): 341 s on 16 vCPUs (AMD EPYC).", "r²SCAN single point in VASP, and its Bader charges in critic2, 4 runs (144 atoms): 266 to 359 s each on 16 vCPUs (AMD EPYC).", "r²SCAN single points without a core hole and with each, in VASP, from a semilocal warm-up, 4 runs (144 atoms): 500 to 909 s each on 16 vCPUs (AMD EPYC).", "HSE06 single point without a core hole, in VASP, from a semilocal warm-up, 4 runs (144 atoms): 1,096 to 2,160 s each on 16 vCPUs (AMD EPYC, Intel Xeon).", "HSE06 single point with a core hole, in VASP, from a semilocal warm-up, 7 runs (144 atoms): 1,254 to 2,060 s each on 16 vCPUs (AMD EPYC, Intel Xeon).", "PBEsol single points without a core hole and with each, in VASP, from a semilocal warm-up, 4 runs (144 atoms): 199 to 986 s each on 16 vCPUs (AMD EPYC, Intel Xeon).", "PBEsol single point without a core hole, in VASP, from a semilocal warm-up (144 atoms): 222 s on 16 vCPUs (AMD EPYC)."]}